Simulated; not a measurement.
{"formula": "FeP3O9", "space_group": "P2_12_12_1", "property": "refractive index and optical absorption", "method": {"name": "r²SCAN+U by independent particles, moved to HSE06's gap, without excitons, local fields, phonons or spin–orbit coupling", "program": "dft", "known_error": "We have no test on magnets, and in our tests on 54 other crystals with direct gaps over 1.2 eV, it missed the refractive index measured below the gap by 3% on average."}, "notes": ["In a magnet one shift for all transitions is crude, and those within an ion's own shell, which colour many such crystals, are missing.", "The onsets share the error of HSE06's gap. In our tests on 44 magnetic insulators of 3d metals, HSE06 missed the measured gap, mostly an edge of absorption, by 0.7 eV on average, and was usually too wide.", "Coordinates of k are in the reciprocal axes of the conventional cell.", "The remaining notes are on the crystal's structure and ground state.", "In our tests on oxides, the gap in r²SCAN with a U missed measured ones by 0.5 eV on average, and was about as often too wide as too narrow.", "r²SCAN+U can choose the wrong magnetic order, or give one to a crystal that really has none."], "caution": "The crystal's structure or ground state is in some doubt; see the notes after the results.", "values": {"refractive_index_at_long_wavelengths": 1.69, "electronic_permittivity": 2.85, "refractive_index_at_589_nm": 1.71, "refractive_index_at_589_nm_by_polarisation": {"along a": 1.71, "along b": 1.72, "along c": 1.71}, "birefringence_at_long_wavelengths": 0.008, "birefringence_at_589_nm": 0.01, "abbe_number": 36, "onset_of_direct_absorption_at_1_per_μm_eV": 4.45, "onset_above_band_gap_eV": 0.03, "onset_of_direct_absorption_at_10_per_μm_eV": 4.55, "direct_absorption_at_589_nm_per_μm": 0, "efficiency_of_an_ideal_solar_cell_0.5_μm_thick_by_direct_absorption_percent": 0.0}, "structure": {"cell": {"a": 8.403, "b": 8.496, "c": 8.55}, "sites": [["Fe", "4a", 0.133, 0.1407, 0.1466], ["P", "4a", 0.0333, 0.6788, 0.6906], ["P", "4a", 0.181, 0.5124, 0.1879], ["P", "4a", 0.2021, 0.1946, 0.5493], ["O", "4a", 0.042, 0.2239, 0.6455], ["O", "4a", 0.0941, 0.1223, 0.9165], ["O", "4a", 0.1, 0.5952, 0.32], ["O", "4a", 0.1001, 0.3731, 0.1184], ["O", "4a", 0.1345, 0.8128, 0.6375], ["O", "4a", 0.1442, 0.5349, 0.7439], ["O", "4a", 0.1549, 0.1619, 0.3852], ["O", "4a", 0.1907, 0.9146, 0.1359], ["O", "4a", 0.2197, 0.6339, 0.0513]], "relaxed_in": "r²SCAN+U (U = 2.5 eV on Fe)", "starting_structure": "a calculated one from the Alexandria database"}, "ground_state": {"method": "r²SCAN+U", "program": "dft", "energy_above_hull_meV_per_atom": 8, "magnetic_order": "antiferromagnetic"}, "notes_on_the_results": {"notes": ["Every transition is moved up by 1.20 eV, which makes the least direct gap 4.43 eV, as in HSE06. That is also its band gap, to within 0.02 eV.", "The transition across r²SCAN+U's least direct gap, at the zone-boundary point k = (0, 0, 0.5), is forbidden or nearly so: its Kane energy 2|p|²/m is under 0.01 eV. No transition at that point up to 3.0 eV higher has a mean Kane energy of 1 eV.", "The polarisations' onsets lie close together: their spread, from where one reaches 1 per μm to where all do, is 0.01 eV.", "Up to 11 eV, the mean ε₂, smoothed by 0.1 eV, has peaks of 1.4 at 4.7 eV and 0.54 at 7.3 eV.", "The remaining notes are on the crystal's structure and ground state.", "The crystal lies 8 meV per atom above another structure of this formula, a measured one (COD 1520966) in space group Cc."]}, "run_times": {"this_property": ["HSE06 single point with band energies (52 atoms, 3×3×3 k-mesh, bands at 7 k-points, spin-polarised): 1.9 min on 32 vCPUs (AMD EPYC).", "r²SCAN+U single point with independent-particle optics (52 atoms, 72 k-points, 36-point k-mesh for the optics, 329 bands, k·p interpolation between the k-points, spin-polarised): 2.5 min on 16 vCPUs (AMD EPYC).", "r²SCAN+U single point with independent-particle optics (52 atoms, 72 k-points, 1 k-point for the optics, 97 empty bands, spin-polarised): 3.8 min on 16 vCPUs (AMD EPYC).", "Together these used 2.7 vCPU-hours."]}}